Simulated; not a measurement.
{"formula": "Cs2AgSe6", "space_group": "P-1", "property": "plasma frequency and Fermi velocity", "method": {"name": "r²SCAN+rVV10", "program": "The DFT code and BoltzTraP2 26.3.1", "known_error": "In our tests on 28 metals, its plasma frequencies missed the measured ones by 13% in the median and were mostly too high, most of all in the magnets Fe and FeSn, at 1.7 and 2.6 times the measured."}, "notes": ["BoltzTraP2 interpolated the bands from 1080 irreducible k-points. The sums over the Fermi surface are at 300 K, without spin–orbit coupling. The plasma frequency is Drude's, unscreened. All electrons are taken to have one mean free path λ, which isn't calculated. Correlations that make electrons heavier are left out."], "caution": "Some of these results are doubtful; see the notes after them.", "structure": {"cell": {"a": 6.697, "b": 6.817, "c": 7.256, "alpha": 83.91, "beta": 83.22, "gamma": 64.74}, "sites": [["Cs", "2i", 0.3382, 0.2895, 0.6528], ["Ag", "1a", 0, 0, 0], ["Se", "2i", 0.1024, 0.1269, 0.2848], ["Se", "2i", 0.2388, 0.3781, 0.1405], ["Se", "2i", 0.3788, 0.7512, 0.8119]], "relaxed_in": "r²SCAN+rVV10", "starting_structure": "a calculated one from the Alexandria database"}, "values": {"plasma_frequency_eV": 1.47, "rms_fermi_velocity_1e5_m_per_s": 3.61, "resistivity_times_mean_free_path_1e-16_ohm_m2": 82.8, "lowest_plasma_frequency_eV": 0.2, "highest_plasma_frequency_eV": 2.47, "resistivity_times_mean_free_path_along_best_axis_1e-16_ohm_m2": 29.6, "resistivity_times_mean_free_path_along_worst_axis_1e-16_ohm_m2": null}, "ground_state": {"method": "r²SCAN+rVV10", "program": "dft", "energy_above_hull_meV_per_atom": 41, "magnetic_order": "none"}, "notes_on_the_results": {"notes": ["The plasma frequency is 2.47 eV along a, 0.61 at 18° from [1−1−1] and 0.20 at 14° from [01−1], with a root mean square of 1.47. On their own k-mesh, these sums have 0.21 states per eV and atom at the Fermi level.", "The resistivity times λ is 29.6 × 10⁻¹⁶ Ω m² along a, 451 at 17° from [1−1−1] and 4400 at 14° from [01−1], with a harmonic mean of 82.8. A product of over 999 isn't given as a value, since it is only rough, and the k-mesh's noise can make it far too low.", "Its free electrons move almost only along one direction. Such a metal often opens a gap by a Peierls distortion, which needs a larger cell or less symmetry than the relaxation allows."]}, "run_times": {"this_property": ["r²SCAN+rVV10 single point with band energies, 5 runs (9 atoms, 168 k-points): from 26 s (bands at 141 k-points) to 65 s (bands at 1,080 k-points) on 16 vCPUs (Intel Xeon), summing to 3.4 min.", "BoltzTraP2, band interpolation and Boltzmann transport, 3 runs (9 atoms, 1 band): from 1 s (141 irreducible k-points) to 5 s (1,080 irreducible k-points) on 4 vCPUs (Intel Xeon), summing to 8 s.", "Together these used 54 vCPU-minutes."]}}